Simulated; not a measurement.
{"material": "Ca on InAlP₂(110)", "family": "semiconductors under one contact", "design": {"semiconductor": "InAlP2", "face": "(110)", "contact": "Ca"}, "name": "Ca on InAlP₂(110)", "semiconductor": "InAlP2", "semiconductor_face": "(110)", "contact": "Ca", "contact_structure": "fcc", "contact_space_group": "Fm-3m", "spin": "none, so any magnetic order is left out", "terminating_element": null, "segregated_element": null, "method": "Periodic cells of alternating semiconductor and contact, each with two interfaces and its own orientation of the contact, which takes the strain. The learned potential PET-MAD chose each cell's endings and arrangement. Our DFT code then relaxed all but the semiconductor's middle in r²SCAN (PAW, 480 eV). A barrier joins r²SCAN's Fermi level to the bulk's HSE06 band edges through the electrostatic potential in that middle, with spin–orbit coupling in the valence edge. It and the interface energy are means of the cell's two interfaces. The interface energy is against the bulk semiconductor and the strained contact, whose strain energy is the learned potential's, at the chemical potentials given, which are in the middle of any range that is left free, and against the pure element for any added atoms. That with no reservoir has each cell at the potentials that favour it least, of those that the two crystals allow with the difference between the two mixed elements held as given. A relaxation has settled once its forces are under 0.12 eV/Å and the next step promises under 0.03 eV, or once they are under 0.35 eV/Å and two steps have gained under 0.03 eV.", "check_against_measurements": {"summary": "The calculated electron barriers were compared with 84 published values, for cleanly laid metals and a few silicides on 16 semiconductors, and their difference between two semiconductors under one contact was 0.42 eV off (root mean square), or 0.38 eV without two partly finished cases. Diamond, SiC, GaN and ZnO were then set aside, as their barriers had been 0.6 to 1.2 eV off in separate checks of changing the contact, and on the other eleven it was 0.30 eV off, against 0.58 eV for predicting none, with barriers that were 0.16 eV too low on average, and nearly 0.4 eV on ZnS, ZnTe and CdTe. The difference between two contacts on one III–V crystal was worse than predicting none, and so was that between two nitrides or other such compounds on Si or Ge. On Ge, counting a later comparison, six of the seven contacts that were calculated under 0.35 eV measure 0.49 to 0.60. The ordered alloys, InAs, GaSb, AlSb, AlP, BP, BAs, BeTe, CdSe, the polar faces of CdS, compound contacts on any of these but Si and Ge, hole barriers, interface energies and the effect of changing the face are unchecked.", "properties": {"electron barrier": {"bar": "missed, with an error in a change of 0.42 eV, against a bar of 0.40 and 1.50 for predicting no change, once two partly finished cases are counted", "least_change_taken_as_resolved": "0.45 eV"}}, "failed": {"a barrier's change between two contacts on one III–V crystal": "an error in a change of 0.22 eV, against a bar of 0.40 and 0.17 for predicting no change", "a barrier's change between two nitrides or other such compounds on Si or Ge": "an error in a change of 0.36 eV, against a bar of 0.40 and 0.26 for predicting no change"}}, "notes": ["every interface is clean and at 0 K; the search lets the outer 3 to 4 Å of each crystal mix, which for a reactive metal can take up most or all of the contact, as that may be only 11 Å thick", "the search is short and can miss the lowest arrangement, and the barriers have no image lowering or band bending", "the k-mesh is shifted to leave out the zone's centre, so states at a band's very edge aren't sampled; a negative barrier means that the Fermi level lies in the band, and its size is rough", "VASP supplied the band edges' small steps from the k-mesh to the true extrema, and the spin–orbit shift", "the two mixed elements' chemical potentials differ as the energies of formation of InP and AlP do, or as nearly as the contact allows", "InAlP₂ is an ordered crystal, which stands for the alloy with equal parts"], "caution": "Some of these results are doubtful; see the notes after them.", "electron_barrier_eV": 0.37, "hole_barrier_eV": 1.86, "hse06_band_gap_eV": 2.23, "interface_energy_J_per_m2": -2.27, "interface_energy_with_no_reservoir_J_per_m2": -1.98, "values_are": "means over the cells", "cells_without_a_result": 0, "barrier_standard_error_eV": 0.15, "barrier_standard_error_is": "from the difference between a cell's two interfaces", "chemical_potentials_against_the_elements_eV": {"In": -0.36, "Al": -1.1, "P": -0.36, "Ca": 0.0}, "cells": [{"contact_face": "(110)", "contact_strains_percent": [2.2, 1.9], "area_angstrom2": 45.7, "formula": "Al12Ca12In11P29", "electron_barrier_eV": 0.37, "hole_barrier_eV": 1.86, "interface_energy_J_per_m2": -2.38, "rough_electron_barriers_at_the_semiconductors_upper_and_lower_faces_from_the_field_in_its_middle_eV": [0.11, 0.63], "k_mesh": [4, 4, 1], "largest_force_eV_per_angstrom": 0.038, "relaxation_settled": true, "thickest_mixed_layer_angstrom": 3.3, "contact_atoms": 12, "contact_atoms_over_3.6_angstrom_from_the_semiconductors": 0, "structure_from_the_learned_potential": {"lattice_angstrom": [[4.012, 5.692, 0.0], [-4.012, 5.692, 0.0], [1.095, -0.355, 34.257]], "species": ["P", "P", "Ca", "Ca", "P", "P", "Ca", "P", "P", "Al", "Al", "In", "In", "P", "P", "Al", "P", "Al", "P", "In", "In", "P", "P", "Al", "P", "Al", "P", "In", "In", "P", "P", "Al", "P", "Al", "P", "In", "In", "P", "P", "Al", "P", "Al", "P", "P", "P", "In", "In", "Al", "Al", "P", "P", "Ca", "P", "In", "Ca", "Ca", "P", "P", "Ca", "Ca", "Ca", "Ca", "Ca", "Ca"], "cartesian_positions_angstrom": [[2.016, 6.587, -14.35], [-1.999, 8.288, -14.274], [-0.052, 1.729, -12.513], [0.071, 7.42, -12.514], [0.886, 10.254, -11.993], [-0.875, 4.558, -11.995], [2.013, 4.39, -11.909], [2.011, 6.77, -10.244], [-2.0, 7.361, -10.155], [-0.243, 5.714, -9.913], [-3.76, 5.716, -9.911], [2.009, 8.364, -8.156], [-2.002, 8.624, -7.979], [-0.087, 4.362, -7.988], [0.095, 10.053, -7.988], [-4.012, 5.692, -6.018], [-2.006, 6.986, -6.018], [0.0, 5.692, -6.018], [2.006, 6.986, -6.018], [2.006, 2.846, -4.012], [-2.006, 2.846, -4.012], [0.0, 10.09, -4.012], [0.0, 4.398, -4.012], [-4.012, 5.692, -2.006], [-2.006, 6.986, -2.006], [0.0, 5.692, -2.006], [2.006, 6.986, -2.006], [2.006, 2.846, 0.0], [-2.006, 2.846, 0.0], [0.0, 10.09, 0.0], [0.0, 4.398, 0.0], [-4.012, 5.692, 2.006], [-2.006, 6.986, 2.006], [0.0, 5.692, 2.006], [2.006, 6.986, 2.006], [2.006, 2.846, 4.012], [-2.006, 2.846, 4.012], [0.0, 10.09, 4.012], [0.0, 4.398, 4.012], [-4.012, 5.692, 6.018], [-2.006, 6.986, 6.018], [0.0, 5.692, 6.018], [2.006, 6.986, 6.018], [0.045, 10.056, 8.024], [-0.064, 4.429, 8.061], [-2.044, 8.598, 7.927], [2.021, 8.439, 8.094], [-3.862, 5.811, 9.896], [-0.214, 5.832, 10.016], [-2.055, 7.262, 10.114], [2.033, 6.942, 10.169], [1.941, 4.17, 11.036], [0.482, 10.125, 12.017], [-0.818, 4.383, 12.541], [1.048, 7.339, 12.766], [0.847, 1.458, 12.911], [2.996, 5.168, 13.558], [-0.951, 6.396, 14.526], [1.174, 10.044, 15.264], [0.952, 4.359, 15.332], [-0.908, 7.156, 17.306], [3.105, 7.035, 17.311], [1.041, 9.924, 19.383], [1.163, 4.237, 19.379]]}, "structure_relaxed_in_r2scan": {"lattice_angstrom": [[4.012, 5.692, 0.0], [-4.012, 5.692, 0.0], [1.061, -0.279, 34.255]], "species": ["P", "P", "Ca", "Ca", "P", "P", "Ca", "P", "P", "Al", "Al", "In", "In", "P", "P", "Al", "P", "Al", "P", "In", "In", "P", "P", "Al", "P", "Al", "P", "In", "In", "P", "P", "Al", "P", "Al", "P", "In", "In", "P", "P", "Al", "P", "Al", "P", "P", "P", "In", "In", "Al", "Al", "P", "P", "Ca", "P", "In", "Ca", "Ca", "P", "P", "Ca", "Ca", "Ca", "Ca", "Ca", "Ca"], "cartesian_positions_angstrom": [[2.01, 6.533, -14.244], [-2.002, 8.31, -14.302], [-0.046, 1.774, -12.512], [0.05, 7.462, -12.514], [0.882, 10.286, -11.988], [-0.876, 4.596, -11.994], [2.009, 4.467, -12.047], [2.008, 6.769, -10.229], [-2.004, 7.32, -10.144], [-0.224, 5.693, -9.914], [-3.783, 5.693, -9.912], [2.007, 8.367, -8.165], [-2.004, 8.614, -8.003], [-0.085, 4.358, -7.973], [0.087, 10.05, -7.972], [-4.012, 5.692, -6.018], [-2.006, 6.986, -6.018], [0.0, 5.692, -6.018], [2.006, 6.986, -6.018], [2.006, 2.846, -4.012], [-2.006, 2.846, -4.012], [0.0, 10.09, -4.012], [0.0, 4.398, -4.012], [-4.012, 5.692, -2.006], [-2.006, 6.986, -2.006], [0.0, 5.692, -2.006], [2.006, 6.986, -2.006], [2.006, 2.846, 0.0], [-2.006, 2.846, 0.0], [0.0, 10.09, 0.0], [0.0, 4.398, 0.0], [-4.012, 5.692, 2.006], [-2.006, 6.986, 2.006], [0.0, 5.692, 2.006], [2.006, 6.986, 2.006], [2.006, 2.846, 4.012], [-2.006, 2.846, 4.012], [0.0, 10.09, 4.012], [0.0, 4.398, 4.012], [-4.012, 5.692, 6.018], [-2.006, 6.986, 6.018], [0.0, 5.692, 6.018], [2.006, 6.986, 6.018], [0.047, 10.061, 8.0], [-0.059, 4.425, 8.04], [-2.034, 8.589, 7.948], [2.022, 8.436, 8.12], [-3.868, 5.79, 9.894], [-0.19, 5.818, 10.002], [-2.048, 7.23, 10.109], [2.036, 6.912, 10.178], [1.936, 4.13, 11.08], [0.514, 10.097, 11.913], [-0.852, 4.412, 12.526], [1.092, 7.375, 12.843], [0.808, 1.436, 12.963], [3.067, 5.08, 13.527], [-0.967, 6.33, 14.409], [1.162, 10.15, 15.404], [0.962, 4.43, 15.356], [-0.919, 7.159, 17.249], [3.083, 7.152, 17.391], [1.024, 10.041, 19.327], [1.127, 4.344, 19.309]]}}, {"contact_face": "(100)", "contact_strains_percent": [2.2, -3.9], "area_angstrom2": 91.3, "formula": "Al24Ca30In24P54", "electron_barrier_eV": 0.37, "hole_barrier_eV": 1.86, "interface_energy_J_per_m2": -2.16, "rough_electron_barriers_at_the_semiconductors_upper_and_lower_faces_from_the_field_in_its_middle_eV": [0.53, 0.21], "k_mesh": [6, 2, 1], "largest_force_eV_per_angstrom": 0.048, "relaxation_settled": true, "thickest_mixed_layer_angstrom": 6.9, "contact_atoms": 30, "contact_atoms_over_3.6_angstrom_from_the_semiconductors": 0, "structure_from_the_learned_potential": {"lattice_angstrom": [[0.0, 5.692, 0.0], [-16.047, 0.0, 0.0], [-1.995, 2.089, 36.344]], "species": ["Ca", "Ca", "Ca", "P", "Ca", "P", "Ca", "Ca", "In", "Ca", "Ca", "Ca", "Ca", "P", "P", "Ca", "In", "Ca", "P", "P", "P", "Al", "P", "Al", "Al", "Al", "In", "In", "In", "P", "P", "P", "In", "P", "Al", "P", "Al", "P", "Al", "P", "Al", "P", "In", "In", "In", "In", "P", "P", "P", "P", "Al", "P", "Al", "P", "Al", "P", "Al", "P", "In", "In", "In", "In", "P", "P", "P", "P", "Al", "P", "Al", "P", "Al", "P", "Al", "P", "In", "In", "In", "In", "P", "P", "P", "P", "Al", "P", "Al", "P", "Al", "P", "Al", "P", "P", "P", "P", "P", "In", "In", "In", "In", "Al", "Al", "Al", "P", "Al", "P", "P", "P", "Ca", "Ca", "Ca", "P", "Ca", "Ca", "Ca", "Ca", "Ca", "P", "P", "P", "Ca", "Ca", "Ca", "Ca", "P", "In", "In", "Ca", "Ca", "Ca", "Ca", "Ca", "Ca", "P"], "cartesian_positions_angstrom": [[-6.254, 1.642, -15.777], [-11.161, 1.543, -15.592], [-0.66, 1.399, -15.349], [-13.908, 1.207, -15.662], [-3.331, 4.43, -15.271], [-0.632, 4.215, -14.971], [-8.989, 4.434, -15.076], [-13.865, 4.059, -15.035], [-6.118, 4.518, -13.939], [-13.738, 1.107, -12.77], [-8.096, 1.64, -12.62], [-4.166, 1.66, -12.665], [-1.102, 3.87, -12.201], [-3.844, 4.521, -12.215], [-8.282, 4.498, -12.138], [-10.954, 3.742, -11.92], [-14.046, 4.083, -11.53], [-6.036, 4.02, -10.645], [-1.833, 1.428, -10.407], [-10.22, 1.388, -10.303], [-6.032, 1.243, -10.228], [-3.705, 5.73, -10.067], [-14.045, 1.799, -10.033], [-8.326, 5.732, -9.999], [-15.79, 5.849, -10.017], [-12.32, 5.833, -9.932], [-1.925, 2.76, -8.143], [-10.092, 2.769, -8.101], [-5.999, 2.688, -8.01], [-3.985, 4.347, -8.108], [-8.025, 4.334, -8.076], [-0.045, 4.506, -8.032], [-14.06, 3.033, -7.844], [-11.998, 4.468, -7.994], [-12.035, 0.0, -6.018], [-14.041, 1.294, -6.018], [-8.024, 0.0, -6.018], [-10.03, 1.294, -6.018], [-4.012, 0.0, -6.018], [-6.018, 1.294, -6.018], [-16.047, 0.0, -6.018], [-2.006, 1.294, -6.018], [-14.041, 2.846, -4.012], [-10.03, 2.846, -4.012], [-6.018, 2.846, -4.012], [-2.006, 2.846, -4.012], [-12.035, 4.398, -4.012], [-8.024, 4.398, -4.012], [-4.012, 4.398, -4.012], [-16.047, 4.398, -4.012], [-12.035, 0.0, -2.006], [-14.041, 1.294, -2.006], [-8.024, 0.0, -2.006], [-10.03, 1.294, -2.006], [-4.012, 0.0, -2.006], [-6.018, 1.294, -2.006], [-16.047, 0.0, -2.006], [-2.006, 1.294, -2.006], [-14.041, 2.846, 0.0], [-10.03, 2.846, 0.0], [-6.018, 2.846, 0.0], [-2.006, 2.846, 0.0], [-12.035, 4.398, 0.0], [-8.024, 4.398, 0.0], [-4.012, 4.398, 0.0], [-16.047, 4.398, 0.0], [-12.035, 0.0, 2.006], [-14.041, 1.294, 2.006], [-8.024, 0.0, 2.006], [-10.03, 1.294, 2.006], [-4.012, 0.0, 2.006], [-6.018, 1.294, 2.006], [-16.047, 0.0, 2.006], [-2.006, 1.294, 2.006], [-14.041, 2.846, 4.012], [-10.03, 2.846, 4.012], [-6.018, 2.846, 4.012], [-2.006, 2.846, 4.012], [-12.035, 4.398, 4.012], [-8.024, 4.398, 4.012], [-4.012, 4.398, 4.012], [-16.047, 4.398, 4.012], [-12.035, 0.0, 6.018], [-14.041, 1.294, 6.018], [-8.024, 0.0, 6.018], [-10.03, 1.294, 6.018], [-4.012, 0.0, 6.018], [-6.018, 1.294, 6.018], [-16.047, 0.0, 6.018], [-2.006, 1.294, 6.018], [-4.054, 4.4, 8.003], [-8.002, 4.35, 8.008], [-12.045, 4.403, 8.039], [-16.054, 4.398, 8.03], [-2.043, 2.879, 7.98], [-14.027, 2.839, 8.015], [-10.049, 2.84, 8.015], [-6.012, 2.773, 8.083], [-8.06, 5.626, 9.994], [-16.084, 5.715, 10.045], [-3.955, 5.566, 10.086], [-10.047, 1.28, 10.003], [-12.076, 5.575, 10.152], [-2.071, 1.398, 10.065], [-14.024, 1.33, 10.096], [-6.024, 1.372, 10.244], [-16.032, 2.936, 11.074], [-11.911, 2.761, 11.38], [-3.954, 2.76, 11.765], [-8.337, 4.891, 12.24], [-8.368, 2.131, 12.114], [-5.726, 5.372, 12.535], [-1.782, 5.924, 12.725], [-14.436, 5.706, 12.876], [-10.887, 5.416, 13.355], [-16.031, 2.352, 13.771], [-10.583, 2.604, 14.017], [-4.986, 3.606, 14.668], [-13.361, 2.674, 14.998], [-8.058, 4.001, 15.038], [-2.149, 3.537, 15.327], [-4.555, 0.84, 15.497], [-12.996, 5.476, 15.434], [-0.579, 0.785, 16.031], [-10.625, 1.07, 16.164], [-10.939, 3.958, 17.38], [-8.071, 0.838, 17.982], [-15.765, 3.658, 17.891], [-13.443, 0.794, 18.021], [-5.339, 3.652, 17.784], [-2.397, 0.786, 18.537], [-8.123, 3.671, 17.829]]}, "structure_relaxed_in_r2scan": {"lattice_angstrom": [[0.0, 5.692, 0.0], [-16.047, 0.0, 0.0], [-2.018, 2.109, 36.465]], "species": ["Ca", "Ca", "Ca", "P", "Ca", "P", "Ca", "Ca", "In", "Ca", "Ca", "Ca", "Ca", "P", "P", "Ca", "In", "Ca", "P", "P", "P", "Al", "P", "Al", "Al", "Al", "In", "In", "In", "P", "P", "P", "In", "P", "Al", "P", "Al", "P", "Al", "P", "Al", "P", "In", "In", "In", "In", "P", "P", "P", "P", "Al", "P", "Al", "P", "Al", "P", "Al", "P", "In", "In", "In", "In", "P", "P", "P", "P", "Al", "P", "Al", "P", "Al", "P", "Al", "P", "In", "In", "In", "In", "P", "P", "P", "P", "Al", "P", "Al", "P", "Al", "P", "Al", "P", "P", "P", "P", "P", "In", "In", "In", "In", "Al", "Al", "Al", "P", "Al", "P", "P", "P", "Ca", "Ca", "Ca", "P", "Ca", "Ca", "Ca", "Ca", "Ca", "P", "P", "P", "Ca", "Ca", "Ca", "Ca", "P", "In", "In", "Ca", "Ca", "Ca", "Ca", "Ca", "Ca", "P"], "cartesian_positions_angstrom": [[-6.185, 1.611, -15.855], [-11.236, 1.446, -15.682], [-0.732, 1.42, -15.317], [-14.003, 1.204, -15.63], [-3.355, 4.412, -15.264], [-0.646, 4.237, -14.898], [-9.025, 4.362, -15.272], [-13.864, 4.045, -15.136], [-6.18, 4.495, -13.945], [-13.665, 1.048, -12.844], [-8.178, 1.604, -12.71], [-4.2, 1.615, -12.676], [-1.093, 3.83, -12.161], [-3.778, 4.483, -12.141], [-8.341, 4.485, -12.142], [-10.987, 3.695, -12.128], [-14.038, 3.994, -11.502], [-6.061, 3.999, -10.724], [-1.816, 1.406, -10.359], [-10.223, 1.411, -10.282], [-6.04, 1.219, -10.23], [-3.678, 5.68, -10.061], [-14.02, 1.72, -10.043], [-8.341, 5.731, -10.022], [-15.794, 5.81, -10.004], [-12.262, 5.781, -9.95], [-1.944, 2.779, -8.148], [-10.066, 2.784, -8.113], [-6.009, 2.687, -8.037], [-4.0, 4.361, -8.079], [-8.019, 4.362, -8.074], [-0.028, 4.484, -8.01], [-14.042, 3.002, -7.883], [-11.996, 4.461, -7.978], [-12.035, 0.0, -6.018], [-14.041, 1.294, -6.018], [-8.024, 0.0, -6.018], [-10.03, 1.294, -6.018], [-4.012, 0.0, -6.018], [-6.018, 1.294, -6.018], [-16.047, 0.0, -6.018], [-2.006, 1.294, -6.018], [-14.041, 2.846, -4.012], [-10.03, 2.846, -4.012], [-6.018, 2.846, -4.012], [-2.006, 2.846, -4.012], [-12.035, 4.398, -4.012], [-8.024, 4.398, -4.012], [-4.012, 4.398, -4.012], [-16.047, 4.398, -4.012], [-12.035, 0.0, -2.006], [-14.041, 1.294, -2.006], [-8.024, 0.0, -2.006], [-10.03, 1.294, -2.006], [-4.012, 0.0, -2.006], [-6.018, 1.294, -2.006], [-16.047, 0.0, -2.006], [-2.006, 1.294, -2.006], [-14.041, 2.846, 0.0], [-10.03, 2.846, 0.0], [-6.018, 2.846, 0.0], [-2.006, 2.846, 0.0], [-12.035, 4.398, 0.0], [-8.024, 4.398, 0.0], [-4.012, 4.398, 0.0], [-16.047, 4.398, 0.0], [-12.035, 0.0, 2.006], [-14.041, 1.294, 2.006], [-8.024, 0.0, 2.006], [-10.03, 1.294, 2.006], [-4.012, 0.0, 2.006], [-6.018, 1.294, 2.006], [-16.047, 0.0, 2.006], [-2.006, 1.294, 2.006], [-14.041, 2.846, 4.012], [-10.03, 2.846, 4.012], [-6.018, 2.846, 4.012], [-2.006, 2.846, 4.012], [-12.035, 4.398, 4.012], [-8.024, 4.398, 4.012], [-4.012, 4.398, 4.012], [-16.047, 4.398, 4.012], [-12.035, 0.0, 6.018], [-14.041, 1.294, 6.018], [-8.024, 0.0, 6.018], [-10.03, 1.294, 6.018], [-4.012, 0.0, 6.018], [-6.018, 1.294, 6.018], [-16.047, 0.0, 6.018], [-2.006, 1.294, 6.018], [-4.047, 4.429, 8.003], [-8.012, 4.36, 8.014], [-12.038, 4.388, 7.991], [-16.064, 4.42, 8.043], [-2.054, 2.886, 7.989], [-14.032, 2.852, 8.003], [-10.044, 2.826, 8.037], [-6.0, 2.803, 8.088], [-8.051, 5.625, 10.013], [-16.09, 5.749, 10.05], [-4.002, 5.571, 10.114], [-10.093, 1.259, 10.016], [-12.108, 5.539, 10.087], [-2.09, 1.428, 10.085], [-14.025, 1.323, 10.047], [-6.042, 1.365, 10.214], [-15.998, 2.973, 11.013], [-12.006, 2.696, 11.474], [-4.055, 2.839, 11.792], [-8.24, 4.928, 12.247], [-8.398, 2.188, 12.074], [-5.662, 5.56, 12.718], [-1.784, 6.103, 12.788], [-14.606, 5.532, 13.187], [-10.809, 5.379, 13.339], [-15.843, 2.47, 13.701], [-10.594, 2.555, 13.951], [-4.993, 3.56, 14.668], [-13.297, 2.684, 15.134], [-7.98, 3.91, 15.073], [-2.052, 3.477, 15.224], [-4.331, 0.795, 15.573], [-12.861, 5.484, 15.414], [-0.732, 0.707, 16.17], [-10.558, 1.042, 16.147], [-10.87, 3.921, 17.554], [-7.968, 0.836, 17.922], [-15.973, 3.591, 18.05], [-13.524, 0.685, 17.995], [-5.251, 3.64, 17.796], [-2.489, 0.817, 18.741], [-8.052, 3.668, 17.867]]}}], "notes_on_the_results": {"notes": ["in cells 1 and 2 the two interfaces together are rich in the semiconductor's anions, as the search could choose among a face's endings and add atoms; a real contact with fewer to draw on could have another barrier", "in cells 1 and 2 none of the contact's atoms is clear of the semiconductor's, so the Fermi level is the reacted layer's, which needn't be a metal", "in all of its cells the two crystals have mixed, so the interface isn't abrupt: the barrier there is that of the mixed layer found, and not of the contact's own crystal and face, and the interface energy includes the heat of that reaction, as far as this thin cell and short search let it go", "the search could add or remove atoms at the chemical potentials given, as if from a reservoir, and the interface energy includes what that gained; had the two crystals been their only source, with pure elements left over or the alloy's proportions shifted, the same cells would give −1.98 J/m², or less if those elements reacted in turn"]}, "run_times": ["structure search with the learned potential PET-MAD, 4 runs (64 to 133 atoms): 246 to 785 s each on 16 vCPUs (AMD EPYC, Intel Xeon).", "r²SCAN relaxation in our DFT code, 2 runs (64 to 132 atoms): 43 to 132 s each on 16 vCPUs (AMD EPYC).", "r²SCAN single point in our DFT code (64 atoms): 95 s on 16 vCPUs (AMD EPYC).", "r²SCAN single point in our DFT code (132 atoms): 146 s on 16 vCPUs (AMD EPYC)."]}